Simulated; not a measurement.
{"formula": "SrMgAgSi2", "space_group": "I-4m2", "property": "relaxed structure and formation energy", "method": {"name": "r²SCAN", "program": "dft", "known_error": "On alloys and other crystals with few anions or none in our tests, it missed measured formation enthalpies by 0.05 eV per atom and volumes by 1.5% on average. Its competing phases and elements may have used any of our builds. Put on one zero, their energies agreed within 0.13 meV per atom in nine of ten, but about one magnetic run in fifty ended in another state."}, "notes": ["A learned potential took the relaxation's first steps, and DFT finished it. No distortion of lower symmetry was looked for, except any that an order of spins or orbitals brings, so the crystal may be unstable against one.", "The hull is built from a list of measured and predicted phases of these elements, in the same method. Most of those were relaxed by a learned potential and then loosely by DFT, which in a few left the potential's cell as it was.", "In our tests the cohesive energies of 22 transition metals missed by 0.4 eV per atom on average, and a compound carries its elements' errors in proportion.", "The states at the Fermi level are averaged over about 0.1 eV.", "The formation energy is relative to fcc Sr (ferromagnetic in r²SCAN, unlike the real metal; the moments lower that metal by about 8 meV per Sr atom), hcp Mg, fcc Ag and diamond Si.", "Our list of phases has no other structure of this formula, so none was compared."], "values": {"formation_energy_eV_per_atom": -0.382, "energy_above_hull_meV_per_atom": 10, "cohesive_energy_eV_per_atom": 3.52, "band_gap_eV": 0.0, "states_at_fermi_level_per_eV_per_atom": 0.21, "unenhanced_sommerfeld_coefficient_mJ_per_K2_per_mol_of_atoms": 0.49, "density_g_per_cm3": 4.35, "volume_Å3_per_atom": 21.06, "magnetic_order": "none", "dimensions_of_bonding": 3, "is_polar": false, "nearest_neighbours_Å": {"Si–Si": 2.36, "Ag–Si": 2.69, "Mg–Si": 2.69, "Sr–Si": 3.31}, "neighbours": {"Sr": "8 Si at 3.31 Å, 4 Mg at 3.51 Å and 4 Ag at 3.51 Å", "Mg": "4 Si at 2.69 Å, 4 Ag at 3.09 Å and 4 Sr at 3.51 Å", "Ag": "4 Si at 2.69 Å, 4 Mg at 3.09 Å and 4 Sr at 3.51 Å", "Si": "1 Si at 2.36 Å, 2 Mg at 2.69 Å, 2 Ag at 2.69 Å and 4 Sr at 3.31 Å"}, "lowest_mixture_of_other_formulas": [{"formula": "Sr2AgSi3", "space_group": "Fmmm", "share_of_atoms": 0.6, "formation_energy_eV_per_atom": -0.532, "structure_is_by_analogy": true}, {"formula": "MgAg", "space_group": "Pm-3m", "share_of_atoms": 0.2, "formation_energy_eV_per_atom": -0.211, "structure_is_from": "the Materials Project"}, {"formula": "Mg2Si", "space_group": "Fm-3m", "share_of_atoms": 0.15, "formation_energy_eV_per_atom": -0.204, "structure_is_from": "the Materials Project"}, {"formula": "Si", "share_of_atoms": 0.05}], "energy_above_that_mixture_meV_per_atom": 10}, "structure": {"cell": {"a": 4.374, "c": 11.005}, "sites": [["Sr", "2a", 0, 0, 0], ["Mg", "2c", 0, 0.5, 0.25], ["Ag", "2d", 0, 0.5, 0.75], ["Si", "4e", 0, 0, 0.3928]], "relaxed_in": "r²SCAN", "before_relaxation": {"source": "a calculated one from the Open Quantum Materials Database", "space_group": "I-4m2", "cell": {"a": 4.374, "c": 11.016}, "sites": [["Sr", "2a", 0, 0, 0], ["Mg", "2c", 0, 0.5, 0.25], ["Ag", "2d", 0, 0.5, 0.75], ["Si", "4e", 0, 0, 0.3929]]}}, "notes_on_the_results": {"notes": ["No moments survive from a start with parallel spins."]}, "run_times": {"relaxation_and_ground_state": ["The learned potential PET-MAD, first guess at the structure, which DFT may not use (5 atoms): 11 s on 4 vCPUs (AMD EPYC).", "r²SCAN single point, 4 runs (5 atoms): from 8 s (128 k-points, spin-polarised) to 11 s (864 k-points) on 4 vCPUs (AMD EPYC), summing to 35 s.", "r²SCAN relaxation, 2 runs (5 atoms): 13 s (400 k-points, 5 steps) and 20 s (864 k-points, 4 steps) on 4 vCPUs (AMD EPYC).", "r²SCAN single point with band energies (5 atoms, 512 k-points, bands at 184 k-points): 17 s on 4 vCPUs (AMD EPYC).", "Together these used 6.4 vCPU-minutes."]}}